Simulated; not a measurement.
{"formula": "Ag2SiS3", "space_group": "Cmc2_1", "property": "lattice thermal conductivity", "of": {"temperature_K": 300}, "method": {"name": "the phonons' Boltzmann equation with three-phonon, four-phonon and isotope scattering, and wave-like tunnelling between branches, on forces from r²SCAN", "program": "The DFT code, phono3py 4.13 and FourPhonon 1.3, with our own scripts for the force constants", "known_error": "In our tests near 300 K, some in PBEsol, crystals that were too anharmonic for this method or had imaginary modes came out at 0.3 to 4 times the measured value."}, "notes": ["The crystal is taken as perfectly ordered, and any mixing of its elements on one kind of site, as in a solid solution, would usually lower the conductivity, and greatly if their masses differ widely.", "An element's sites are numbered in the order in which the structure lists them.", "Wavevectors q are in the reciprocal axes of the conventional cell.", "The remaining notes are on the crystal's structure and ground state.", "r²SCAN puts Cu's and Ag's filled d levels too high, so such a compound's gap is typically 0.6 to 1.1 eV too narrow, and can close."], "caution": "Some of these results are doubtful; see the notes after them.", "values": {"conductivity_W_per_m_K": null}, "structure": {"cell": {"a": 11.546, "b": 7.055, "c": 6.28}, "sites": [["Ag", "8b", 0.1482, 0.1353, 0], ["Si", "4a", 0, 0.3463, 0.472], ["S", "4a", 0, 0.3707, 0.8288], ["S", "8b", 0.1537, 0.2077, 0.3953]], "relaxed_in": "r²SCAN", "starting_structure": "a calculated one from the Open Quantum Materials Database"}, "ground_state": {"method": "r²SCAN", "program": "dft", "energy_above_hull_meV_per_atom": 12, "magnetic_order": "none"}, "notes_on_the_results": {"notes": ["The conductivity isn't settled, since at 300 K the calculated widths of its phonons are on average 15.2% of their frequencies, counting none as over 100%, and we trust this perturbation theory only up to 8%. Without four-phonon scattering, whose calculated rates are unsure once they are so high, the mean width would be 9.7%. The fitted force constants give no imaginary phonon.", "The solution itself came to 0.38 W/(m K), as a mean over directions. That and the figures below may be far off, and count as no values. In our tests, crystals that were too anharmonic mostly came out at 0.4 to 0.9 times their measured conductivities, but CuI at 4 times. The force constants were fitted to the forces in 118 randomly displaced supercells, with Born charges found by perturbation theory with r²SCAN.", "By direction, the solution came to 0.32 W/(m K) along a, 0.36 along b and 0.46 along c.", "The heat capacity is 1.73 MJ/(m³ K). In displacements as large as classical thermal motion's, the cubic forces are 21% of the harmonic ones. The strongest bonds set that figure, which says little of a loosely held atom. Over all the modes, most of which carry little heat, the phonons' widths are on average 15.2% of their frequencies, and would be 9.7% without four-phonon scattering. Four-phonon collisions make 40% of the scattering of those that carry the heat.", "Half of the heat is carried by phonons below 63 cm⁻¹, and nine tenths below 418, in a spectrum that reaches 605 and whose widest gap runs from 440 to 485. Half is carried by free paths of over 0.92 nm, in modes that hold 3.0% of the heat capacity. Half is carried by phonons that are faster than 1.5 km/s, and half by those that live longer than 0.73 ps. These medians follow whichever modes still carry the heat, so more scattering can raise them.", "By frequency, in steps of 100 cm⁻¹ from zero, the shares of the heat are 54, 17, 7, 10, 5 and 7%. By branch, counted from the lowest at each wavevector, the first 6 carry 12, 21, 6, 5, 1 and 1%, and the other 30 together 54%.", "These are the 8 modes with the largest shares of the heat on this mesh of 810 wavevectors, each with its number of equivalent wavevectors, its frequency, speed and lifetime, and their joint share: branch 2 at q = (1/5, 0, 0), ×2, 11 cm⁻¹, 1.9 km/s, 30 ps, 4.9%; branch 2 at q = (0, 0, 1/9), ×2, 10 cm⁻¹, 1.7 km/s, 22 ps, 2.9%; branch 1 at q = (1/5, 0, 0), ×2, 11 cm⁻¹, 1.8 km/s, 18 ps, 2.6%; branch 2 at q = (0, 1/9, 0), ×2, 9 cm⁻¹, 1.6 km/s, 22 ps, 2.4%; branch 3 at q = (0, 1/9, 0), ×2, 24 cm⁻¹, 4.3 km/s, 2.7 ps, 1.9%; branch 2 at q = (1/5, 1/9, 1/9), ×8, 18 cm⁻¹, 1.7 km/s, 4.4 ps, 1.7%; branch 2 at q = (1/5, 0, 1/9), ×4, 16 cm⁻¹, 1.7 km/s, 7.1 ps, 1.6%; branch 2 at q = (0, 1/9, 1/9), ×4, 16 cm⁻¹, 1.9 km/s, 5.6 ps, 1.4%. The modes nearest Γ also stand for the longer waves that the mesh misses, so their shares, and those of the lowest frequencies, depend on the mesh. The four-phonon rates are sampled at random, so the lifetime and share of a mode that is scattered mostly that way can be far off.", "It would be 45% higher without four-phonon scattering, 1% higher with one isotope of each element, and the same by relaxation times, which treat every collision as resisting the flow. Tunnelling between modes gives 55% of it, or 0.21 W/(m K), which is left out of the shares of the heat above. Our own correction for the longest sound waves, which phono3py's mesh samples poorly, gives 5% of the conductivity. In grains of 100 nm, whose walls scatter every phonon, it is 0.37 W/(m K), or 97% as much. Of the heat in those grains, tunnelling aside, half is carried below 77 cm⁻¹ and nine tenths below 421, and the lowest three branches carry 35%. With the bulk crystal's tunnelling, the conductivity within such a grain is 0.30 W/(m K) along a, 0.35 along b and 0.45 along c. Tunnelling isn't calculated again for the mean values without four-phonon scattering, with one isotope of each element and in grains, but is held at 0.21 W/(m K).", "By the fitted force constants, the lowest optical mode at Γ is 24 cm⁻¹, with 89% of its kinetic energy on Ag and 10% on S (10% on S2); and the lowest mode of the waves that double the cell, at q = (1/2, 1/2, 0), is 12 cm⁻¹, with 84% of its kinetic energy on Ag and 16% on S (10% on S2). Under 40 cm⁻¹ the fit can be off by tens of cm⁻¹, and can hide a weak instability.", "At 300 K its phonons are strongly damped. Heat then also shifts their frequencies, which is left out, and can change the value by a third or more.", "In its harmonic spectrum, by frozen waves, a mode at Γ or on the zone's boundary is too soft, beside the calculation's noise, to be sure of its frequency or that it's real.", "The remaining notes are on the crystal's structure and ground state.", "Another structure of this formula, one from the Materials Project in space group P2_1/c, lies 9 meV per atom below the crystal."]}, "run_times": {"this_property": ["Drawing of randomly displaced supercells: 2 s on 4 vCPUs (AMD EPYC).", "r²SCAN single point, 102 runs: from 8 s (36 atoms, 12 k-points) to 29 s (60 atoms, 16 k-points) on 16 vCPUs (AMD EPYC), summing to 27 min.", "r²SCAN single point, 20 runs (36 atoms): from 18 s (2×2×2 k-mesh) to 30 s (9 k-points) on 4 vCPUs (AMD EPYC), summing to 8.1 min.", "r²SCAN DFPT permittivity and Born charges with their ground state (12 atoms, 72 k-points, further k-points of its own for the field's response): 30 s on 16 vCPUs (AMD EPYC).", "phono3py and FourPhonon, phonon Boltzmann transport with three-phonon scattering and randomly sampled four-phonon processes, after a fit of force constants to given forces (12 atoms, 810 three-phonon q-points): 4.6 min on 16 vCPUs (AMD EPYC).", "Together these used 9.0 vCPU-hours."]}}